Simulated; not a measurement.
{"material": "Fd-3m SrPd₂(110) on Fm-3m TaC(100)", "family": "joints between two conductors", "design": {"substrate": "TaC", "film": "SrPd2", "fit": 1}, "method": "One abrupt interface between two stoichiometric slabs in vacuum, at 0 K, with the film strained to the substrate. Indices are on the axes of each space group's standard setting. Each crystal was relaxed beforehand in r²SCAN+rVV10 in VASP. The learned potential PET-MAD ranked its faces and endings, and with D3 chose the arrangement, and but for magnetic metals and some other magnets set the film's thinning and inner displacements and each slab's far face, which DFT holds as they are. r²SCAN+rVV10 in our DFT code (PAW, 480 eV, dipole correction) relaxed up to 6 Å on each side of the interface, and the same atoms of each slab alone, for up to three pairs of endings. The values are those of the pair with the highest work of separation less the cost of its two cuts, which is the potential's less what the bare slabs gain in DFT.", "check_against_measurements": {"summary": "The works were compared with published values for 30 pairs. The 6 pairs of solid elements, whose values rest on estimated surface energies, were 0.27 J/m² off (root mean square), but the 24 of a metal on a carbide, nitride or boride, mostly measured as liquid drops and then raised by 28% (the median by which the solid metals' calculated surface energies exceed their liquids' measured surface tensions), were 1.3 J/m² too high on average, and their differences hardly beat predicting none (1.15 against 1.26 J/m²). The work functions of 41 faces, nearly all of elements, were 0.31 eV off, and 0.11 eV too low on average. Works between other compounds, and the distance, are unchecked. About a fifth of the library was added after this comparison: most of its magnets, ordered alloys and semimetals, every crystal of over 24 atoms, and those with Pr, Nd or a noble gas.", "properties": {"work of separation": {"bar": "missed, with an error in a change of 1.18 J/m², against a bar of 0.45 and 1.44 for predicting no change", "least_change_taken_as_resolved": "1.45 J/m²"}, "contact potential": {"bar": "missed, with an error in a change of 0.41 eV, against a bar of 0.30 and 0.82 for predicting no change", "least_change_taken_as_resolved": "0.45 eV"}}}, "warnings": ["Nothing tests how far the two crystals would react in time, or whether this interface could be grown. Other faces, endings or oxygen contents can give very different values."], "substrate": {"formula": "TaC", "space_group": "Fm-3m", "lattice_lengths_A": [4.455, 4.455, 4.455], "face": "(100)", "cells_in_the_ending": 1, "outer_planes_before_relaxing": "TaC, TaC at 2.2 Å", "on_the_relaxed_bare_face": "each element's outermost atom lies at a depth of 0.0 Å for C and 0.2 Å for Ta", "bare_work_function_eV": 3.66}, "film": {"formula": "SrPd2", "space_group": "Fd-3m", "lattice_lengths_A": [7.834, 7.834, 7.834], "face": "(110)", "cells_in_the_ending": 1, "outer_planes_before_relaxing": "Pd₂, Sr₂Pd₂ at 1.4 Å, Pd₂ at 2.8 Å", "on_the_relaxed_bare_face": "each element's outermost atom lies at a depth of 0.0 Å for Pd and 0.9 Å for Sr", "note": "The lattice lengths are the unstrained crystal's, and the bare levels the strained film's.", "bare_work_function_eV": 3.82}, "fit": "2 cells of SrPd₂(110) on 9 of TaC(100), with [1-12] along [011], in 89.3 Å² and 168 atoms; the film is strained by +4.5% and −1.5% in the plane and −0.9% along its normal", "values": {"work_of_separation_J_per_m2": 2.29, "shortest_distance_across_A": 2.07, "contact_potential_eV": 0.16}, "standard_errors": {}, "definitions": {"work_of_separation_J_per_m2": "The energy to part the interface into two relaxed slabs, with the film still strained.", "shortest_distance_across_A": "The shortest distance between an atom of the substrate and one of the film.", "contact_potential_eV": "The film's work function less the substrate's, on the bare faces that join."}, "search": ["the learned potential PET-MAD, with D3's dispersion, relaxed 30 placings of 3 pairs of endings, and has a work of separation of 2.25 J/m² for this one", "TaC ends, before relaxing and in one cell of its face, in TaC, TaC at 2.2 Å", "SrPd₂ ends, before relaxing and in one cell of its face, in Pd₂, Sr₂Pd₂ at 1.4 Å, Pd₂ at 2.8 Å"], "other_endings": ["in the same DFT with SrPd₂ ending in Pd, Sr₂Pd₂ at 1.4 Å, Pd₂ at 2.8 Å (the cut goes through a plane of Pd₂, and leaves it partly filled, with Pd), which ranks 0.33 J/m² behind: contact potential −0.17 eV and work of separation 1.93 J/m², with a bare work function of 3.49 eV for SrPd₂ and Pd–C nearest across (its joined cell's furthest atom, of Pd, moved 1.49 Å; less sure, for a rearranged joined cell)", "in the same DFT with SrPd₂ ending in Sr₂Pd₂, Pd₂ at 1.4 Å, Sr₂Pd₂ at 2.8 Å, which ranks 0.69 J/m² behind: contact potential −0.83 eV and work of separation 1.60 J/m², with a bare work function of 2.83 eV for SrPd₂ and Pd–C nearest across (its joined cell's furthest atom, of Pd, moved 0.41 Å)"], "bonding": "shortest distance across 2.07 Å (Pd–C, the film's atom first); contacts within 1.17 times their covalent radii and 0.7 Å of both atoms' shortest: Pd–C 4.5 per nm² at 2.07–2.11 Å, Pd–Ta 4.5 per nm² at 2.66–2.70 Å, Sr–C 4.5 per nm² at 2.85–3.15 Å, Sr–Ta 4.5 per nm² at 3.64–3.67 Å", "structure": {"cell_A": [[-9.451, 0.0, 0.0], [-3.15, -9.451, 0.0], [0.0, 0.0, 40.32]], "symbols": "Ta C Ta C Ta C Ta C Ta C Ta C Ta C Ta C Ta C Ta C Ta C Ta C Ta C Ta C Ta C Ta C Ta C Ta C Ta C Ta C Ta C Ta C Ta C Ta C Ta C Ta C Ta C Ta C Ta C Ta C Ta C Ta C Ta C Ta C Ta C Ta C Ta C Ta C Ta C Ta C Ta C Ta C Ta C Ta C Ta C Ta C Ta C Ta C Ta C Ta C Ta C Ta C Ta C Ta C Sr Sr Pd Pd Pd Pd Sr Sr Pd Pd Pd Pd Sr Sr Pd Pd Pd Pd Sr Sr Pd Pd Pd Pd Sr Sr Pd Pd Pd Pd Sr Sr Pd Pd Pd Pd Sr Sr Pd Pd Pd Pd Sr Sr Pd Pd Pd Pd Sr Sr Pd Pd Pd Pd Sr Sr Pd Pd Pd Pd", "substrate_atoms": 108, "positions_from_the_learned_potential_A": [[-7.87, -4.72, 7.65], [-9.45, -3.15, 7.42], [-9.45, -6.3, 9.78], [-7.88, -4.73, 9.7], [-7.88, -4.73, 11.96], [-6.3, -6.3, 11.96], [-9.45, -6.3, 14.18], [-7.88, -4.73, 14.16], [-7.88, -4.73, 16.37], [-9.45, -6.31, 16.39], [-9.43, -6.33, 18.48], [-7.87, -4.73, 18.71], [-7.87, -1.57, 7.65], [-12.6, -9.45, 7.42], [-9.45, -3.15, 9.78], [-7.88, -1.57, 9.7], [-7.88, -1.58, 11.96], [-6.3, -3.15, 11.96], [-9.45, -3.15, 14.19], [-7.87, -1.58, 14.18], [-7.89, -1.57, 16.38], [-9.45, -3.16, 16.44], [-9.45, -3.16, 18.52], [-7.86, -1.6, 18.68], [-4.72, -4.72, 7.65], [-6.3, -3.15, 7.42], [-6.3, -6.3, 9.78], [-4.72, -4.73, 9.7], [-4.73, -4.73, 11.96], [-3.15, -6.3, 11.96], [-6.3, -6.3, 14.18], [-4.72, -4.73, 14.17], [-4.73, -4.76, 16.38], [-6.3, -6.31, 16.41], [-6.35, -6.33, 18.5], [-4.71, -4.71, 18.63], [-4.72, -1.57, 7.65], [-9.45, -9.45, 7.42], [-6.3, -3.15, 9.78], [-4.72, -1.57, 9.7], [-4.73, -1.58, 11.96], [-3.15, -3.15, 11.96], [-6.3, -3.16, 14.17], [-4.73, -1.58, 14.17], [-4.72, -1.55, 16.38], [-6.29, -3.15, 16.41], [-6.31, -3.17, 18.48], [-4.74, -1.6, 18.63], [-7.87, -7.87, 7.65], [-9.45, -6.3, 7.42], [-6.3, -0.0, 9.78], [-7.88, -7.88, 9.7], [-7.88, -7.88, 11.96], [-3.15, 0.0, 11.96], [-9.45, -9.44, 14.2], [-7.87, -7.88, 14.16], [-7.88, -7.88, 16.38], [-6.31, -0.01, 16.44], [-9.47, -9.42, 18.54], [-7.88, -7.87, 18.74], [-11.02, -4.72, 7.65], [-3.15, -3.15, 7.42], [-3.15, -6.3, 9.78], [-11.03, -4.73, 9.7], [-1.58, -4.73, 11.96], [-9.45, -6.3, 11.96], [-3.15, -6.31, 14.2], [-1.58, -4.73, 14.18], [-11.02, -4.74, 16.39], [-3.15, -6.3, 16.45], [-3.13, -6.34, 18.54], [-1.59, -4.71, 18.68], [-1.57, -1.57, 7.65], [-6.3, -9.45, 7.42], [-3.15, -3.15, 9.78], [-1.57, -1.57, 9.7], [-1.58, -1.58, 11.96], [-9.45, -3.15, 11.96], [-3.14, -3.14, 14.18], [-1.57, -1.58, 14.16], [-1.57, -1.58, 16.36], [-3.16, -3.16, 16.41], [-3.14, -3.14, 18.48], [-1.58, -1.58, 18.71], [-4.72, -7.87, 7.65], [-6.3, -6.3, 7.42], [-3.15, -0.0, 9.78], [-4.72, -7.88, 9.7], [-4.73, -7.88, 11.96], [-0.0, 0.0, 11.96], [-3.15, -0.0, 14.18], [-4.73, -7.88, 14.16], [-4.72, -7.88, 16.38], [-3.15, -0.0, 16.41], [-6.25, -9.43, 18.5], [-4.72, -7.89, 18.74], [-11.02, -7.87, 7.65], [-3.15, -6.3, 7.42], [-9.45, -0.0, 9.78], [-11.03, -7.88, 9.7], [-11.03, -7.88, 11.96], [-6.3, 0.0, 11.96], [-0.0, -0.0, 14.18], [-11.03, -7.88, 14.15], [-11.03, -7.88, 16.34], [-9.45, -0.0, 16.39], [-3.17, -9.43, 18.48], [-11.03, -7.88, 18.68], [-8.12, -7.43, 32.88], [-4.48, -8.34, 32.9], [-4.73, -3.17, 32.49], [-6.3, -0.8, 32.57], [-3.85, -0.73, 31.54], [-5.6, -5.6, 31.53], [-6.3, -2.52, 29.98], [-3.15, -3.81, 29.98], [-6.3, -7.89, 30.14], [-1.57, -0.8, 30.13], [-8.69, -0.82, 28.72], [-3.91, -0.78, 28.72], [-1.58, -2.53, 27.35], [-4.73, -8.52, 27.35], [-4.73, -3.16, 27.35], [-6.3, -0.8, 27.35], [-3.94, -0.8, 25.98], [-8.67, -0.8, 25.98], [-6.36, -2.55, 24.67], [-9.43, -8.46, 24.59], [-6.3, -7.89, 24.6], [-1.58, -0.79, 24.63], [-8.75, -0.77, 23.26], [-3.85, -0.71, 23.24], [-8.03, -7.53, 21.53], [-4.56, -8.25, 21.53], [-4.73, -3.16, 22.27], [-6.31, -0.78, 22.18], [-4.27, -1.17, 20.6], [-8.4, -1.07, 20.65], [-1.82, -2.7, 32.88], [-7.63, -3.62, 32.9], [-11.03, -7.89, 32.49], [-3.15, -5.53, 32.57], [-10.15, -5.46, 31.54], [-8.75, -0.88, 31.53], [-3.15, -7.25, 29.98], [-9.45, -8.54, 29.98], [-9.45, -3.17, 30.14], [-7.88, -5.53, 30.13], [-5.54, -5.55, 28.72], [-10.21, -5.51, 28.72], [-7.88, -7.26, 27.35], [-7.88, -3.79, 27.35], [-11.03, -7.89, 27.35], [-3.15, -5.53, 27.35], [-10.24, -5.53, 25.98], [-5.52, -5.53, 25.98], [-3.19, -7.32, 24.6], [-3.1, -3.78, 24.67], [-9.45, -3.16, 24.57], [-7.87, -5.54, 24.63], [-5.6, -5.61, 23.23], [-10.15, -5.55, 23.26], [-1.66, -2.42, 21.72], [-7.79, -3.91, 21.71], [-11.03, -7.89, 21.75], [-3.14, -5.55, 22.19], [-10.51, -5.26, 20.65], [-5.16, -5.15, 20.6]], "relaxed_positions_A": [[-7.87, -4.72, 7.65], [-9.45, -3.15, 7.42], [-9.45, -6.3, 9.78], [-7.88, -4.73, 9.7], [-7.88, -4.73, 11.96], [-6.3, -6.3, 11.96], [-9.45, -6.3, 14.2], [-7.88, -4.73, 14.16], [-7.88, -4.72, 16.37], [-9.45, -6.3, 16.41], [-9.42, -6.33, 18.5], [-7.87, -4.72, 18.7], [-7.87, -1.57, 7.65], [-12.6, -9.45, 7.42], [-9.45, -3.15, 9.78], [-7.88, -1.57, 9.7], [-7.88, -1.58, 11.96], [-6.3, -3.15, 11.96], [-9.45, -3.15, 14.2], [-7.88, -1.57, 14.17], [-7.88, -1.58, 16.37], [-9.45, -3.15, 16.44], [-9.45, -3.15, 18.54], [-7.86, -1.59, 18.67], [-4.72, -4.72, 7.65], [-6.3, -3.15, 7.42], [-6.3, -6.3, 9.78], [-4.72, -4.73, 9.7], [-4.73, -4.73, 11.96], [-3.15, -6.3, 11.96], [-6.3, -6.31, 14.2], [-4.73, -4.73, 14.16], [-4.72, -4.72, 16.38], [-6.3, -6.3, 16.42], [-6.33, -6.33, 18.52], [-4.71, -4.71, 18.63], [-4.72, -1.57, 7.65], [-9.45, -9.45, 7.42], [-6.3, -3.15, 9.78], [-4.72, -1.57, 9.7], [-4.73, -1.58, 11.96], [-3.15, -3.15, 11.96], [-6.3, -3.15, 14.21], [-4.73, -1.57, 14.16], [-4.73, -1.58, 16.38], [-6.3, -3.16, 16.42], [-6.3, -3.16, 18.5], [-4.74, -1.59, 18.63], [-7.87, -7.87, 7.65], [-9.45, -6.3, 7.42], [-6.3, -0.0, 9.78], [-7.88, -7.88, 9.7], [-7.88, -7.88, 11.96], [-3.15, 0.0, 11.96], [-9.45, -9.45, 14.21], [-7.88, -7.87, 14.16], [-7.87, -7.89, 16.37], [-6.3, -0.0, 16.43], [-9.47, -9.43, 18.53], [-7.88, -7.86, 18.73], [-11.02, -4.72, 7.65], [-3.15, -3.15, 7.42], [-3.15, -6.3, 9.78], [-11.03, -4.73, 9.7], [-1.58, -4.73, 11.96], [-9.45, -6.3, 11.96], [-3.15, -6.3, 14.21], [-1.57, -4.73, 14.17], [-11.02, -4.72, 16.37], [-3.15, -6.3, 16.43], [-3.13, -6.33, 18.53], [-1.59, -4.72, 18.67], [-1.57, -1.57, 7.65], [-6.3, -9.45, 7.42], [-3.15, -3.15, 9.78], [-1.57, -1.57, 9.7], [-1.58, -1.58, 11.96], [-9.45, -3.15, 11.96], [-3.15, -3.16, 14.21], [-1.58, -1.57, 14.16], [-1.57, -1.58, 16.37], [-3.15, -3.15, 16.42], [-3.15, -3.14, 18.5], [-1.58, -1.58, 18.7], [-4.72, -7.87, 7.65], [-6.3, -6.3, 7.42], [-3.15, -0.0, 9.78], [-4.72, -7.88, 9.7], [-4.73, -7.88, 11.96], [0.0, 0.0, 11.96], [-3.15, 0.0, 14.2], [-4.73, -7.88, 14.16], [-4.73, -7.86, 16.37], [-3.15, -0.0, 16.42], [-6.27, -9.43, 18.52], [-4.72, -7.89, 18.73], [-11.02, -7.87, 7.65], [-3.15, -6.3, 7.42], [-9.45, -0.0, 9.78], [-11.03, -7.88, 9.7], [-11.03, -7.88, 11.96], [-6.3, 0.0, 11.96], [-0.0, -0.0, 14.2], [-11.03, -7.88, 14.15], [-11.03, -7.88, 16.35], [-9.45, 0.0, 16.41], [-3.18, -9.42, 18.5], [-11.03, -7.88, 18.66], [-8.12, -7.42, 32.93], [-4.48, -8.34, 32.94], [-4.73, -3.16, 32.53], [-6.3, -0.8, 32.62], [-3.85, -0.73, 31.58], [-5.6, -5.6, 31.58], [-6.3, -2.52, 30.02], [-3.15, -3.81, 30.02], [-6.3, -7.89, 30.19], [-1.57, -0.8, 30.17], [-8.69, -0.82, 28.76], [-3.91, -0.78, 28.76], [-1.58, -2.53, 27.39], [-4.73, -8.51, 27.39], [-4.73, -3.16, 27.39], [-6.3, -0.8, 27.39], [-3.94, -0.8, 26.02], [-8.66, -0.8, 26.02], [-6.36, -2.55, 24.7], [-9.43, -8.45, 24.63], [-6.3, -7.88, 24.64], [-1.58, -0.78, 24.68], [-8.76, -0.78, 23.28], [-3.83, -0.7, 23.26], [-8.03, -7.53, 21.56], [-4.57, -8.23, 21.56], [-4.73, -3.16, 22.33], [-6.31, -0.78, 22.23], [-4.3, -1.2, 20.61], [-8.35, -1.07, 20.66], [-1.82, -2.7, 32.93], [-7.63, -3.61, 32.94], [-11.03, -7.89, 32.53], [-3.15, -5.52, 32.62], [-10.15, -5.45, 31.58], [-8.75, -0.87, 31.58], [-3.15, -7.24, 30.02], [-9.45, -8.53, 30.02], [-9.45, -3.16, 30.19], [-7.87, -5.52, 30.17], [-5.54, -5.55, 28.76], [-10.21, -5.5, 28.76], [-7.88, -7.25, 27.39], [-7.88, -3.79, 27.39], [-11.03, -7.89, 27.39], [-3.15, -5.52, 27.39], [-10.24, -5.52, 26.02], [-5.51, -5.52, 26.02], [-3.18, -7.32, 24.63], [-3.09, -3.77, 24.71], [-9.45, -3.16, 24.61], [-7.87, -5.53, 24.68], [-5.62, -5.62, 23.26], [-10.14, -5.54, 23.28], [-1.65, -2.4, 21.73], [-7.8, -3.92, 21.73], [-11.03, -7.88, 21.83], [-3.15, -5.54, 22.23], [-10.56, -5.25, 20.66], [-5.14, -5.11, 20.61]], "largest_force_eV_per_A": 0.079}, "run_times": ["structure search with the learned potential PET-MAD and D3 (168 atoms): 371 s on 16 vCPUs (AMD EPYC).", "r²SCAN+rVV10 relaxation of a slab in our DFT code, 7 runs (60 to 168 atoms): 63 to 1,216 s each on 16 vCPUs (AMD EPYC, Intel Xeon).", "r²SCAN+rVV10 single point of a slab in our DFT code, 3 runs (168 atoms): 194 to 275 s each on 60 vCPUs (AMD EPYC, Intel Xeon).", "r²SCAN+rVV10 single point of a slab in our DFT code, 4 runs (60 to 108 atoms): 54 to 124 s each on 16 vCPUs (AMD EPYC)."]}